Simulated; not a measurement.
{"formula": "CaMgAu4Sn2", "space_group": "R-3m", "property": "orbital make-up of the electronic states", "method": {"name": "r²SCAN, with Löwdin's projections of the states", "program": "our DFT code", "known_error": "In our tests on 61 crystals, our DFT code and VASP agreed within 0.05 eV on a centre and 1 point on a share nine times in ten, but another choice of orbitals often changes a share by 10 to 60% of itself, and typically moves a centre by 0.1 eV, or by 0.3 for an early metal's d and 0.7 for a metal's p."}, "notes": ["Our DFT code projects the states on free atoms' orbitals, made orthogonal by Löwdin's method, and our own script averages over energy, so counts and shares are approximate.", "A shell's centre is the mean energy of the middle 80% of its filled states, over all its element's atoms, and its marks are the means around their 10% and 90% points. Its count includes its share of the bonds, so a formally empty shell has one too.", "Energies are from the Fermi level, and states are counted down to −12 eV, or −17 for Sn 5s and Sn 5p. A shell may have gaps between its marks, so its centre is a mean and needn't be a level. Weight in a distant band can pull a mark far out, and the centre too.", "Densities of states are of both spins, and are converged to about 5%, except beside narrow peaks and in dips. Those at the Fermi level are averaged over about 0.1 eV, so beside a steep edge they take in its tail.", "The rest of the states lies in shells that aren't named, such as most elements' outer s, or in no orbital, as between the atoms. Most metals' empty p shells aren't projected on, so their neighbours' counts and shares take in part of that weight.", "The empty d shell of Ca is projected on for the shares, and not for the counts.", "The d shell of Ca is wide enough to take in part of the neighbours' states, so its weight at the Fermi level can be too high.", "These states are calculated without spin–orbit coupling, which would split Au 5d and Sn 5p."], "values": {"filled_shells": {"Au 5d": {"electrons_per_atom": 9.7, "centre_eV": -4.92, "lower_mark_eV": -6.0, "upper_mark_eV": -3.6}, "Sn 5s": {"electrons_per_atom": 1.7, "centre_eV": -7.45, "lower_mark_eV": -9.6, "upper_mark_eV": -1.9}, "Sn 5p": {"electrons_per_atom": 3.2, "centre_eV": -3.39, "lower_mark_eV": -6.5, "upper_mark_eV": -0.6}}, "states_at_the_fermi_level_per_eV_per_atom": 0.3, "mean_states_per_eV_per_atom_in_ranges_from_the_fermi_level": {"−1.5 to 0 eV": 0.33, "−0.3 to 0 eV": 0.33, "0 to 0.3 eV": 0.28, "0 to 1.5 eV": 0.31}, "shares_at_the_fermi_level_percent": {"Sn 5p": 39, "Ca 3d": 14, "Au 5d": 11, "Sn 5s": 4, "the rest": 32}, "states_at_the_fermi_level_per_eV_per_atom_of_its_element": {"Ca 3d": 0.35, "Au 5d": 0.065, "Sn 5s": 0.047, "Sn 5p": 0.47}}, "structure": {"cell": {"a": 4.747, "c": 25.871}, "sites": [["Ca", "3a", 0, 0, 0], ["Mg", "3b", 0, 0, 0.5], ["Au", "6c", 0, 0, 0.1424], ["Au", "6c", 0, 0, 0.3928], ["Sn", "6c", 0, 0, 0.2527]], "relaxed_in": "r²SCAN", "starting_structure": "a calculated one from the Alexandria database"}, "ground_state": {"method": "r²SCAN", "program": "our DFT code", "energy_above_hull_meV_per_atom": 57, "magnetic_order": "none"}, "notes_on_the_results": {"notes": ["Within 1.5 eV of the Fermi level the density of states, per eV and atom and averaged over about 0.1 eV, is highest (0.39) at the upper end of that range. Within 1.5 eV of the Fermi level it is lowest (0.27) at +0.25 eV."]}, "run_times": {"this_property": ["Our DFT code, r²SCAN single point with density of states, 2 runs (8 atoms, 9×9×9 k-mesh, 16×16×16 k-mesh for the density of states): 25 to 31 s each on 16 vCPUs (AMD EPYC).", "Of these, the runs added for the analysis of the shells (methods run: r²SCAN) used 8.3 vCPU-minutes.", "Of these, the runs added for the analysis of the Fermi level (methods run: r²SCAN) used 6.7 vCPU-minutes.", "A calculation may also rest on runs that weren't added for it."]}}